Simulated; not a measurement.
{"formula": "Na3Mn2PaTe6", "space_group": "C2/m", "property": "relaxed structure and formation energy", "method": {"name": "r²SCAN+rVV10", "program": "dft", "known_error": "On compounds of Pa to Cm in our tests, with or without rVV10, it missed over 50 measured formation enthalpies by 0.07 to 0.08 eV per atom and 147 volumes by 2.2% on average. Its competing phases and elements may have used any of our builds. Put on one zero, their energies agreed within 0.13 meV per atom in nine of ten, but about one magnetic run in fifty ended in another state."}, "notes": ["A learned potential took the relaxation's first steps, and DFT finished it. No distortion of lower symmetry was looked for, except any that an order of spins or orbitals brings, so the crystal may be unstable against one.", "The values with spin–orbit coupling rest on a further run, with no atom moved and the spins started along c. All the others leave it out. With Pa to Cm we haven't tested the coupling's effect on the formation energy against measurement, and it can differ much between functionals and between programs.", "The hull is built from a list of measured and predicted phases of these elements, in the same method. Most of those were relaxed by a learned potential and then loosely by DFT, which in a few left the potential's cell as it was.", "In our tests the cohesive energies of 22 transition metals missed by 0.4 eV per atom on average, and a compound carries its elements' errors in proportion.", "In our tests the cohesive energies of Th to Cm missed by up to 1 eV per atom.", "A label such as Na1 counts that element's sites, in the structure's order.", "Our list of phases has no other structure of this formula, so none was compared.", "Few compounds of Pa have been made, so a missing competing phase is likelier than usual.", "Protactinium has no stable isotope, so this crystal is radioactive.", "Without a U, the gap in r²SCAN+rVV10 of a compound with moments on an open d shell can be several times too narrow.", "With spin–orbit coupling a gap in r²SCAN+rVV10 is usually too narrow, so it needn't be nearer the real one than the gap without.", "r²SCAN+rVV10 can choose the wrong magnetic order, or give one to a crystal that really has none."], "structure": {"cell": {"a": 7.346, "b": 12.708, "c": 7.816, "beta": 108.27}, "sites": [["Na", "2a", 0, 0, 0], ["Na", "4g", 0, 0.337, 0], ["Mn", "4h", 0, 0.1674, 0.5], ["Pa", "2d", 0, 0.5, 0.5], ["Te", "4i", 0.2329, 0, 0.7231], ["Te", "8j", 0.2452, 0.3295, 0.7253]], "relaxed_in": "r²SCAN+rVV10", "before_relaxation": {"source": "a calculated one from the Alexandria database", "space_group": "C2/m", "cell": {"a": 7.375, "b": 12.755, "c": 7.942, "beta": 108.04}, "sites": [["Na", "2a", 0, 0, 0], ["Na", "4g", 0, 0.3379, 0], ["Mn", "4h", 0, 0.1675, 0.5], ["Pa", "2d", 0, 0.5, 0.5], ["Te", "4i", 0.2287, 0, 0.7184], ["Te", "8j", 0.2449, 0.3282, 0.7204]]}}, "values": {"formation_energy_eV_per_atom": -0.928, "energy_above_hull_meV_per_atom": 8, "cohesive_energy_eV_per_atom": 3.61, "band_gap_eV": 0.91, "gap_is_direct": false, "least_direct_gap_eV": 0.93, "density_g_per_cm3": 5.63, "volume_Å3_per_atom": 28.87, "magnetic_order": "antiferromagnetic", "kind_of_order_is_decided_in_this_method": true, "net_moment_μB_per_formula_unit": 0.0, "formation_energy_with_spin_orbit_eV_per_atom": -0.931, "band_gap_with_spin_orbit_eV": 0.76, "dimensions_of_bonding": 3, "is_polar": false, "nearest_neighbours_Å": {"Mn–Te": 2.93, "Pa–Te": 3.01, "Na–Te": 3.15}, "neighbours": {"Na1": "6 Te (2 at 3.15 and 4 at 3.21 Å) [NaTe₆ octahedron, angles 82 to 98°]", "Na2": "6 Te (2 at 3.17, 2 at 3.19 and 2 at 3.21 Å) [NaTe₆ octahedron, angles 82 to 99°]", "Mn": "6 Te (2 at 2.93 and 4 at 2.94 Å) [MnTe₆ octahedron]", "Pa": "6 Te at 3.01 Å [PaTe₆ octahedron]", "Te1": "2 Mn at 2.94 Å, 1 Pa at 3.01 Å and 3 Na (1 at 3.15 and 2 at 3.19 Å)", "Te2": "2 Mn at 2.93 and 2.94 Å, 1 Pa at 3.01 Å and 3 Na (1 at 3.17 and 2 at 3.21 Å)"}, "lowest_mixture_of_other_formulas": [{"formula": "Na3PaTe4", "space_group": "P2/c", "share_of_atoms": 0.667, "formation_energy_eV_per_atom": -1.119, "structure_is_from": "Alexandria"}, {"formula": "MnTe", "space_group": "P4/nmm", "share_of_atoms": 0.333, "formation_energy_eV_per_atom": -0.568, "structure_is_from": "our own calculations"}], "energy_above_that_mixture_meV_per_atom": 8}, "notes_on_the_results": {"notes": ["Through its 6 Te, each Na shares edges with 6 Na, 4 Mn and 2 Pa, and corners with 4 Mn and 2 Pa. Through its 6 Te, Mn shares edges with 6 Na, 3 Mn and 3 Pa, and corners with 6 Na. Through its 6 Te, Pa shares edges with 6 Na and 6 Mn, and corners with 6 Na.", "The formation energy is relative to bcc Na, antiferromagnetic δ-Mn (lower in r²SCAN+rVV10 than its usual form), tetragonal Pa and trigonal Te.", "The MnTe in the mixture lies 12 meV per atom below its usual form, which is in space group P6_3/mmc (COD 1537607).", "The band gap is indirect, from the zone-boundary point k = (0, 1, 0) to the zone-boundary point k = (0, 1, 0.5). The least direct gap lies at the zone-boundary point k = (0, 1, 0). Here k is in the reciprocal axes of the conventional cell."]}, "run_times": {"relaxation_and_ground_state": ["The learned potential PET-OMat, first guess at the structure, which DFT may not use (12 atoms): 11 s on 4 vCPUs (AMD EPYC).", "r²SCAN+rVV10 single point (12 atoms, 30 k-points, spin-polarised): 20 s on 4 vCPUs (AMD EPYC).", "r²SCAN+rVV10 single point, 14 runs (spin-polarised): from 5 s (12 atoms, 63 k-points, light settings) to 40 s (24 atoms, 32 k-points, light settings) on 16 vCPUs, summing to 4.4 min.", "r²SCAN+rVV10 relaxation (12 atoms, 63 k-points, spin-polarised, 6 steps): 21 s on 16 vCPUs (Intel Xeon).", "r²SCAN+rVV10 single point with band energies, 3 runs (12 atoms, spin-polarised): from 11 s (32 k-points, bands at 11 k-points) to 64 s (5×5×5 k-mesh, bands at 137 k-points) on 16 vCPUs (Intel Xeon), summing to 1.9 min.", "r²SCAN+rVV10+SOC single point with band energies, 2 runs (12 atoms, 32 k-points): 60 s (bands at 11 k-points) and 69 s (with a search for the band edges over many further k-points) on 16 vCPUs (Intel Xeon).", "Together these used 2.4 vCPU-hours."]}}